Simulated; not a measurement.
{"formula": "BaCuZn4", "space_group": "C2/m", "property": "electric field gradients and quadrupole couplings", "method": {"name": "r²SCAN", "program": "dft", "known_error": "In our tests on 74 crystals, 83 quadrupole couplings of various elements lay typically 10% from the measured ones, and within 25% four times in five, though small ones can be far off."}, "caution": "Some of these results are doubtful; see the notes after them.", "values": {"sites": null}, "structure": {"cell": {"a": 10.609, "b": 7.247, "c": 6.68, "beta": 107.96}, "sites": [["Ba", "4i", 0.16, 0, 0.8157], ["Cu", "4i", 0.4223, 0, 0.281], ["Zn", "4g", 0, 0.329, 0], ["Zn", "4i", 0.2002, 0, 0.3233], ["Zn", "8j", 0.1147, 0.3012, 0.4149]], "relaxed_in": "r²SCAN", "starting_structure": "a calculated one from the Alexandria database"}, "ground_state": {"method": "r²SCAN", "program": "dft", "energy_above_hull_meV_per_atom": 78, "magnetic_order": "none"}, "notes_on_the_results": {"notes": ["The gradients are for atoms at rest. Vzz is the tensor's principal value of largest size, in 10²¹ V/m², and η its asymmetry. C_Q is the size of eQVzz/h, for ⁶³Cu, which has spin 3/2 and Q = −220 mb (Stone, IAEA, INDC(NDS)-0833, 2021). A site's number counts its element's sites in the structure's order. None is given as a value, since a gradient at Cu didn't settle.", "The gradient at Cu didn't settle, since its Vzz of about −0.11 changes by 0.06 on a coarser mesh of k-points.", "Vzz at other sites: Ba −2.77, Zn1 −5.36, Zn2 +4.99, Zn3 +4.25.", "At another element's site that isn't called unsure, a coarser mesh of k-points may change the gradient by up to a quarter, or by 0.04 × 10²¹ V/m² where it is small."]}, "run_times": {"this_property": ["r²SCAN single point with electric field gradients, 2 runs (12 atoms): 25 s (384 k-points) and 42 s (800 k-points) on 16 vCPUs."]}}